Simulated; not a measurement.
{"formula": "CuGaTeSe", "space_group": "R3m", "property": "Seebeck coefficient against doping and temperature", "of": {"carriers": "electrons"}, "method": {"name": "Boltzmann equation at a constant relaxation time, on HSE06's bands with spin–orbit coupling, as our own script fitted them to its levels and r²SCAN's", "program": "The DFT code and BoltzTraP2 26.3.1", "known_error": "In our tests on five undoped semimetals at 300 K, it had the wrong sign in two, and missed the measured coefficients by 8 to 79 μV/K, while it gave another, Fe₂VAl, a false gap of about 1 eV. In later tests with the DFT code on ScAs and WSi₂, whose bands overlap by over 1 eV, it had the right signs, and missed their small coefficients by up to 7 μV/K. Our only test on a doped crystal whose bands overlap by over 0.1 eV in r²SCAN was Cu₃SbSe₄, which is really a semiconductor, and there it missed measured coefficients by up to 370 μV/K."}, "notes": ["BoltzTraP2 interpolated the bands from 687 k-points that symmetry leaves distinct, and misses further points near the edges by about 5 meV.", "Each mass is that of one parabolic band with as many electrons and the same conductivity or Seebeck coefficient. Those are of the electrons alone, and count the undoped crystal's own among them.", "The values without an axis are for grains of all orientations side by side.", "While one sign of carrier conducts, the coefficient depends on how the relaxation time changes with energy, and not on its length. The second set of values has scattering in proportion to the density of states, which in doped crystals missed measurements by more, nearly always falling short, and sometimes had the wrong sign. Among undoped semimetals it had the measured sign in CoSi, NbP, NbAs, TaAs and ScAs, but on r²SCAN's bands not in Fe₂VAl.", "Doping only moves the Fermi level in the static crystal's bands, which is crude at 10²¹ per cm³. Phonon drag and polarons are left out, and whether the crystal can be so doped or so heated isn't calculated.", "The remaining notes are on the crystal's structure and ground state.", "r²SCAN+rVV10 puts Cu's and Ag's filled d levels too high, so such a compound's gap is typically 0.6 to 1.1 eV too narrow, and can close."], "caution": "Some of these results are doubtful; see the notes after them.", "structure": {"cell": {"a": 4.142, "c": 19.893}, "sites": [["Cu", "3a", 0, 0, 0], ["Ga", "3a", 0, 0, 0.4973], ["Te", "3a", 0, 0, 0.3687], ["Se", "3a", 0, 0, 0.8782]], "relaxed_in": "r²SCAN+rVV10", "starting_structure": "a calculated one from the Alexandria database"}, "values": {"net_doping_per_cm3": [1e+18, 1e+19, 1e+20, 1e+21], "seebeck_coefficient_microvolt_per_K": {"300 K": [-38, -40, -59, -41], "600 K": [-55, -56, -72, -72], "900 K": [-54, -55, -67, -86]}, "seebeck_coefficient_with_scattering_by_density_of_states_microvolt_per_K": {"300 K": [-27, -28, -36, -37], "600 K": [-23, -24, -34, -54], "900 K": [-20, -21, -30, -63]}, "seebeck_coefficient_by_axis_microvolt_per_K": {"a": {"300 K": [-34, -36, -55, -38], "600 K": [-47, -49, -65, -67], "900 K": [-42, -43, -55, -80]}, "c": {"300 K": [-61, -62, -76, -53], "600 K": [-95, -97, -108, -91], "900 K": [-117, -117, -124, -112]}}, "conductivity_over_relaxation_time_1e18_per_ohm_m_s": {"300 K": [20, 20, 23, 78], "600 K": [29, 29, 32, 76], "900 K": [39, 39, 41, 76]}, "conductivity_over_relaxation_time_by_axis_1e18_per_ohm_m_s": {"a": {"300 K": [26, 26, 29, 96], "600 K": [37, 37, 40, 91], "900 K": [49, 49, 51, 90]}, "c": {"300 K": [9.0, 9.2, 11, 44], "600 K": [14, 14, 15, 45], "900 K": [19, 19, 21, 47]}}, "undoped_seebeck_coefficient_microvolt_per_K": {"300 K": -38, "600 K": -55, "900 K": -54}, "undoped_seebeck_coefficient_with_scattering_by_density_of_states_microvolt_per_K": {"300 K": -27, "600 K": -23, "900 K": -20}, "undoped_seebeck_coefficient_by_axis_microvolt_per_K": {"a": {"300 K": -34, "600 K": -47, "900 K": -42}, "c": {"300 K": -60, "600 K": -95, "900 K": -117}}, "undoped_conductivity_over_relaxation_time_1e18_per_ohm_m_s": {"300 K": 20, "600 K": 29, "900 K": 39}, "undoped_conductivity_over_relaxation_time_by_axis_1e18_per_ohm_m_s": {"a": {"300 K": 26, "600 K": 37, "900 K": 49}, "c": {"300 K": 9.0, "600 K": 14, "900 K": 19}}, "undoped_carriers_of_each_sign_per_cm3": {"300 K": 1.1e+20, "600 K": 1.9e+20, "900 K": 3e+20}, "fermi_level_above_the_conduction_band_bottom_eV": {"300 K": [0.06, 0.06, 0.08, 0.22], "600 K": [0.06, 0.06, 0.07, 0.22], "900 K": [0.05, 0.05, 0.07, 0.21]}, "conductivity_mass_in_electron_masses": {"300 K": [0.24, 0.24, 0.25, 0.36], "600 K": [0.29, 0.3, 0.3, 0.38], "900 K": [0.34, 0.35, 0.35, 0.41]}, "seebeck_mass_in_electron_masses": {"300 K": [1.2, 1.2, 1.3, 1.4], "600 K": [1.4, 1.4, 1.4, 1.3], "900 K": [1.3, 1.3, 1.3, 1.3]}, "highest_power_factor_over_relaxation_time_1e10_W_per_m_K2_s": {"300 K": 21, "600 K": 42, "900 K": 56}, "doping_at_that_power_factor_per_cm3": {"300 K": 5e+20, "600 K": 7e+20, "900 K": 1e+21}, "seebeck_coefficient_at_that_power_factor_microvolt_per_K": {"300 K": -68, "600 K": -85, "900 K": -86}, "overlap_of_these_bands_eV": 0.14}, "ground_state": {"method": "r²SCAN+rVV10", "program": "dft", "energy_above_hull_meV_per_atom": 114, "magnetic_order": "none"}, "notes_on_the_results": {"notes": ["The bands are r²SCAN's, corrected by a fit to HSE06's own levels at 95 k-points. Near the edges the fit misses a point that is left out of it by about 18 meV, on average.", "The bands have an overlap of 0.14 eV, against an overlap of 0.30 eV in r²SCAN with spin–orbit coupling. A narrow gap or an overlap can change much with the method, and these results with it.", "Within 0.3 eV of their bottom, the conduction bands have minima at a point near k = (0.08, 0.08, 0) (one valley, in one spin–orbit branch), at a point near k = (0, 0.15, 0.1) (one valley, in one spin–orbit branch, 0.05 eV higher) and at the zone-boundary point k = (0, 0.5, 1) (3 valleys, 0.12 eV higher). Here k is in the reciprocal axes of the conventional cell. Near the valence band's top the fit misses one of HSE06's own levels by 104 meV. Near the conduction band's bottom the fit misses one of HSE06's own levels by 43 meV, so a valley there may be only the fit's, and the electrons' masses and coefficients may be well off. Valleys with a barrier of under 15 meV between them count as one. Where the coupling parts the spins, a valley that is named for a point may lie beside it.", "If the real crystal has a gap, even HSE06 may leave it too narrow or closed, since the structure was relaxed without one, which can move the bonds that set it.", "The undoped crystal's own electrons and holes change the coefficient by 10 μV/K or more up to 10²⁰ per cm³ at 300 K, up to 10²⁰ at 600 K and up to 10²¹ at 900 K, and the second set's often at heavier doping and lower temperature too. Those values hang on the overlap, and on giving electrons and holes the same relaxation time.", "The undoped values hang on the overlap, and the coefficient above all on the assumption that electrons and holes have the same relaxation time.", "The highest power factor is sought among the dopings of 10¹⁷ to 10²¹ per cm³ that give the coefficient the carriers' own sign, and leave the Fermi level within 0.5 eV of the overlap. At 900 K it is still rising at one of those limits. At 300, 600 and 900 K its coefficient is under 100 μV/K in size, so the carriers' own conduction of heat would leave a poor thermoelectric.", "The remaining notes are on the crystal's structure and ground state.", "Another structure of this formula, one from the Materials Project in space group I2_12_12_1, lies 91 meV per atom below the crystal.", "Spin–orbit coupling takes the ground state's density of states at the Fermi level from 0.24 to 0.18 per eV per atom."]}, "run_times": {"this_property": ["r²SCAN single point, 2 runs (4 atoms): 7 s (108 k-points) and 63 s (2,048 k-points) on 4 vCPUs (Intel Xeon).", "r²SCAN single point with band energies, 3 runs (4 atoms, 500 k-points): from 17 s (bands at 30 k-points) to 35 s (bands at 213 k-points) on 4 vCPUs (Intel Xeon), summing to 72 s.", "r²SCAN single point with band energies (4 atoms, 500 k-points, bands at 836 k-points): 33 s on 16 vCPUs (Intel Xeon).", "r²SCAN+SOC single point with band energies, 8 runs (4 atoms, 500 k-points): from 12 s (bands at 48 k-points) to 39 s (bands at 190 k-points) on 16 vCPUs (Intel Xeon), summing to 3.2 min.", "r²SCAN+SOC single point with band energies, 2 runs (4 atoms, 500 k-points): 30 s (bands at 4 k-points) and 48 s (bands at 10 k-points) on 4 vCPUs (Intel Xeon).", "Gaussian-process model of a hybrid's correction to the bands, 5 runs: 2 to 3 s each on 4 vCPUs (AMD EPYC), summing to 14 s.", "HSE06+SOC single point with band energies, 4 runs (4 atoms, 64 k-points, light settings): from 72 s (bands at 20 k-points) to 7.1 min (bands at 25 k-points) on 16 vCPUs (Intel Xeon), summing to 13 min.", "BoltzTraP2, band interpolation and Boltzmann transport (4 atoms, 8 bands, 687 irreducible k-points): 27 s on 4 vCPUs (AMD EPYC).", "BoltzTraP2, band interpolation and search for valleys (4 atoms, 8 bands, 687 irreducible k-points): 25 s on 4 vCPUs (AMD EPYC).", "Together these used 4.8 vCPU-hours."]}}